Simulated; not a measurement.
{"formula": "BaPdNpTe3", "space_group": "P2_1/m", "property": "Bader charges", "method": {"name": "r²SCAN+rVV10, with Bader's analysis of the density", "program": "our DFT code", "known_error": "In our tests on over 100 crystals, our DFT code's and VASP's mean charges of an element differed by 0.01 e in the median, and by about 0.3 e at most, in perchlorates, where our DFT code's match a calculation with all the electrons."}, "notes": ["Sites are numbered by element in the order of the structure's list, and are given only where an element's atoms differ by 0.05 e or more.", "A Bader charge is not an oxidation state: in a salt it's usually smaller, and in an alloy it also counts how the atoms share the space.", "Our own script averages the atoms' charges, and gives any maximum of the density on a bond between two like atoms of a non-metal or metalloid to those atoms.", "Electrons between the atoms, as in an electride, count as an atom's unless the density has a maximum there.", "The values leave out spin–orbit coupling.", "The remaining notes are on the crystal's structure and ground state.", "A partly filled 5f shell has several states in r²SCAN, and a calculation can end in one that is up to 0.1 eV per atom above the lowest, with another gap and another ranking of the magnetic orders. In our tests, r²SCAN's volumes for metals with moments on uranium, plutonium or americium ran from 6% too small to 15% too large.", "The ground state's moments on neptunium are the spins alone, without the orbital moments that spin–orbit coupling brings. The real moments on neptunium, and their order, may be quite different, and in many such metals they vanish.", "DFT can miss strong correlation in the 5f bands of neptunium, so the real states at the Fermi level may be quite different.", "r²SCAN+rVV10 can give a metal moments that are too large, or that the real one lacks, and can choose the wrong order."], "caution": "The crystal's structure or ground state is in some doubt; see the notes after the results.", "structure": {"cell": {"a": 9.309, "b": 4.518, "c": 9.888, "beta": 104.18}, "sites": [["Ba", "2e", 0.1831, 0.25, 0.2446], ["Pd", "2e", 0.0859, 0.25, 0.5766], ["Np", "2e", 0.6773, 0.25, 0.1582], ["Te", "2e", 0.1038, 0.25, 0.8718], ["Te", "2e", 0.5562, 0.25, 0.8257], ["Te", "2e", 0.7883, 0.25, 0.4775]], "relaxed_in": "r²SCAN+rVV10", "starting_structure": "a calculated one from the Alexandria database"}, "values": {"mean_charges_e": {"Ba": 1.39, "Pd": -0.25, "Np": 1.65, "Te": -0.93}, "charges_of_unlike_sites_e": {"Te1": -1.08, "Te2": -1.2, "Te3": -0.5}, "mean_basin_volumes_Å3": {"Ba": 28.3, "Pd": 21.3, "Np": 23.4, "Te": 42.0}}, "ground_state": {"method": "r²SCAN+rVV10", "program": "our DFT code", "energy_above_hull_meV_per_atom": null, "magnetic_order": "ferromagnetic", "kind_of_order_is_decided_in_this_method": false}, "notes_on_the_results": {"notes": ["The remaining notes are on the crystal's structure and ground state.", "The magnetic order is undecided, since the states that were compared may fill their orbitals differently.", "Spin–orbit coupling's changes are from two runs, with it and without it. The run without it is a repeat with damped mixing, since a first one ended in another state. The run without it has the ground state's energy to within 3 meV per atom, and no repeat with it ended clearly lower, though a few starts can't rule out a lower state."]}, "run_times": {"this_property": ["Our DFT code, r²SCAN+rVV10 single point with Bader charges, with its SCF unconverged (12 atoms, 280 k-points, spin-polarised): 7.5 min on 16 vCPUs (Intel Xeon).", "Our DFT code, r²SCAN+rVV10 single point with Bader charges (12 atoms, 280 k-points, spin-polarised): 12 min on 32 vCPUs (Intel Xeon).", "Together these used 8.3 vCPU-hours."]}}